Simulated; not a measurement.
{"formula": "SrGa3Al9O19", "space_group": "P6_3/mmc", "property": "large polarons", "method": {"name": "r²SCAN, by Fröhlich's model and Feynman's solution of it, from the band masses, the Born charges and the vibrations at Γ", "program": "dft", "known_error": "In our tests on six simple semiconductors and halides, the electrons' coupling lay within 20% of the value that follows from measurements in five (listed by Devreese, arXiv:cond-mat/0004497) and was half of it in CuCl (whose measured phonon we took from memory), and holes, edges of d or f bands and compounds of Pb, Bi or Po weren't tested."}, "notes": ["Masses are in electron masses, at the polar phonons' energy from each band edge, and α is the Fröhlich coupling. The model leaves out short-range forces, which can trap a carrier whatever its α.", "The remaining notes are on the crystal's structure and ground state.", "The gap in r²SCAN is typically 20 to 30% too narrow, by our tests."], "caution": "Some of these results are doubtful; see the notes after them.", "structure": {"cell": {"a": 5.617, "c": 22.149}, "sites": [["Sr", "2c", "1/3", "2/3", 0.25], ["Ga", "2b", 0, 0, 0.25], ["Ga", "4f", "1/3", "2/3", 0.528], ["Al", "2a", 0, 0, 0], ["Al", "4f", "1/3", "2/3", 0.6901], ["Al", "12k", 0.1682, 0.3364, 0.1093], ["O", "4e", 0, 0, 0.1485], ["O", "4f", "1/3", "2/3", 0.0571], ["O", "6h", 0.8137, 0.6274, 0.25], ["O", "12k", 0.1509, 0.3018, 0.5527], ["O", "12k", 0.4978, 0.9956, 0.1483]], "relaxed_in": "r²SCAN", "starting_structure": "a guess, made by putting other elements into another crystal's structure, and relaxing or resizing it with learned potentials"}, "values": {"electron_frohlich_coupling": null, "electron_polaron_binding_meV": null, "electron_polaron_mass_m_e": null, "hole_frohlich_coupling": null, "hole_polaron_binding_meV": null, "hole_polaron_mass_m_e": null, "mean_longitudinal_polar_phonon_meV": null}, "ground_state": {"method": "r²SCAN", "program": "dft", "energy_above_hull_meV_per_atom": 0, "magnetic_order": "none"}, "notes_on_the_results": {"notes": ["A polar vibration is so soft that the coupling depends on small errors in the forces. The lowest polar one lies at 18 cm⁻¹, and its kinetic energy is 84% Ga and 11% Sr. Adding (2.5 meV)² to the square of each vibration's energy changes the coupling by more than our limit of 8%.", "ε∞ is 3.28 and ε₀ is too large to be sure of, and 1/ε∞ − 1/ε₀, as a mean over directions, is 0.272. The longitudinal polar modes that screen most lie between 5 and 107 meV. One mean stands for them only roughly. Of all this, only ε∞ counts as a value.", "Electrons, at Γ: the conductivity mass is 0.46, and α uses ⟨√m⟩² = 0.47. Summed over the polar modes, α is 3.99, and with a mean phonon of 43 meV the length √(ħ/2mω) is 13.7 Å. The polaron is bound by 182 meV, and its mass is 1.2. None of these numbers for the electrons counts as a value, since they rest on that soft vibration.", "Holes, at Γ: the conductivity mass is 2.9, and α uses ⟨√m⟩² = 3.6, over 2 bands. Summed over the polar modes, α is 11.27, and with a mean phonon of 43 meV the length √(ħ/2mω) is 5.0 Å. The polaron is bound by 701 meV, and its mass is 3000. With the band's anisotropy, the coupling is taken to add to the polaron's mass as α = 15.97 would in a round band. The bands' mixing, which is left out, would make the polaron heavier. By direction and band, the masses run from about 1.8 to 28 or more, so one mass stands for them only roughly. The polaron's binding and mass are unsure, since so strongly coupled a carrier may well trap itself and hop, which a large polaron's model doesn't describe. None of these numbers for the holes counts as a value, since they rest on that soft vibration.", "The lowest vibration at Γ, at 18 cm⁻¹, is too near zero to tell whether the crystal would distort.", "The remaining notes are on the crystal's structure and ground state.", "The crystal's relaxation began in space group P6_3mc with 64 atoms in the primitive cell, and ended within 0.03 Å of the higher symmetry of space group P6_3/mmc."]}, "run_times": {"this_property": ["r²SCAN DFPT Γ-point phonons, permittivity and Born charges with their ground state (64 atoms, 16 k-points, further k-points of its own for the field's response): 1.9 min on 16 vCPUs (AMD EPYC).", "r²SCAN single point with band energies (64 atoms, 16 k-points, bands at 42 k-points): 26 s on 16 vCPUs (AMD EPYC).", "Together these used 37 vCPU-minutes."]}}